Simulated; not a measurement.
{"formula": "K2NaMoF6", "space_group": "Fm-3m", "property": "dielectric response", "method": {"name": "r²SCAN+U (U = 2.7 eV on Mo) finite displacements for the vibrations and the Born charges, by forces and Berry phases, and HSE06 perturbation theory for the electronic permittivity, at 0 K, in its magnetic order", "program": "dft", "known_error": "In our tests of this method on magnetic insulators in which HSE06 gave a value, most of them with a U, the electronic permittivity was typically 5% from the measured one (12 crystals, whose mean errors reached 10%), and the static one typically 7% (15, many measured at room temperature, whose mean errors reached 21%), but no tested crystal had a moment on a 4d or 5d metal."}, "notes": ["Perturbation theory here doesn't take r²SCAN with spin, so the electronic permittivity is HSE06's, on the same structure.", "The indices and the reflectance, at normal incidence, hold well below the gap and above the vibrations, and the polarisability is by Clausius and Mossotti's relation.", "Tensors have x along a and y in the plane of a and b, and a Born tensor is that of the atom at its site's listed position, with a row for each direction of the field.", "The listed frequencies are harmonic, at Γ and transverse, with each degenerate set given once, and a negative one is imaginary. Stability away from Γ wasn't calculated.", "The remaining notes are on the crystal's structure and ground state.", "A real form can lie above another if it is made at high pressure or temperature. DFT can also misrank two forms, as r²SCAN puts rutile above anatase, and hcp Co above bcc.", "The gap in r²SCAN+U may be too narrow, but a U on Mo or W can also open a gap in a crystal that is really a metal.", "r²SCAN+U can choose the wrong magnetic order, or give one to a crystal that really has none."], "caution": "Some of these results are doubtful; see the notes after them.", "values": {"static_permittivity": null, "electronic_permittivity": 2.06, "ionic_permittivity": null, "refractive_index": 1.44, "principal_refractive_indices": [1.436, 1.436, 1.436], "birefringence": 0.0, "reflectance_below_the_gap": 0.032, "electronic_polarisability_Å3_per_formula_unit": 9.57, "static_permittivity_tensor": null, "electronic_permittivity_tensor": [[2.06, 0, 0], [0, 2.06, 0], [0, 0, 2.06]], "born_charges_e": [{"site": "K", "mean": 1.18}, {"site": "Na", "mean": 1.15}, {"site": "Mo", "mean": 2.86}, {"site": "F", "mean": -1.06, "tensor": [[-1.67, 0, 0], [0, -0.76, 0], [0, 0, -0.76]]}], "infrared_active_frequencies_cm-1": [77, 208, 275, 498], "permittivity_that_each_adds": null, "other_optical_frequencies_cm-1": [-76, 80, 150, 189, 472, 558], "highest_polar_longitudinal_frequency_cm-1": 566}, "structure": {"cell": {"a": 8.498}, "sites": [["K", "8c", 0.25, 0.25, 0.25], ["Na", "4a", 0, 0, 0], ["Mo", "4b", 0.5, 0.5, 0.5], ["F", "24e", 0.2585, 0, 0]], "relaxed_in": "r²SCAN+U (U = 2.7 eV on Mo)", "starting_structure": "a measured one from the Crystallography Open Database"}, "ground_state": {"method": "r²SCAN+U", "program": "dft", "energy_above_hull_meV_per_atom": 8, "magnetic_order": "ferromagnetic", "kind_of_order_is_decided_in_this_method": false}, "notes_on_the_results": {"notes": ["The static permittivity is too unsure to count as a result. A vibration at Γ is imaginary, at 76i cm⁻¹, so in r²SCAN+U the crystal would distort, unless zero-point motion or heat holds it. The ions' response holds only at a minimum. Moving the atoms along the vibration at 76i cm⁻¹ would lower the space group to I4/m, R-3 or C2/m, or further, depending on how its components are combined. As calculated, the static permittivity would be 10.4.", "The lowest optical vibration's kinetic energy is 100% F, and the highest one's 100% F.", "The structure's symmetry forbids piezoelectricity.", "For comparison, the crystal was relaxed again and calculated wholly in PBEsol, with a U of 4.38 eV on Mo. Its volume there is 1.0% larger. Its gap on the k-mesh is then 3.84 eV. That gives a mean electronic permittivity of 2.17 and no firm static one, with the lowest vibration at 81i cm⁻¹. That relaxation, and any run in PBEsol with phonons or Berry phases, count in this record's times, but not in its values.", "The remaining notes are on the crystal's structure and ground state.", "The crystal lies 8 meV per atom above another structure of this formula, one from Alexandria in space group P2_1/c.", "The magnetic order is undecided, since the lowest states are too close to rank with confidence.", "The gap depends on the order: in r²SCAN+U and on the same k-points, another state, with opposed spins and no net moment, has a gap that is 0.11 eV wider."]}, "run_times": {"this_property": ["r²SCAN+U finite-difference Γ-point phonons with their ground state (10 atoms, 4×4×4 k-mesh, spin-polarised): 26 s on 16 vCPUs (Intel Xeon).", "r²SCAN+U single point with Berry-phase polarisation, 7 runs (10 atoms, 4×4×4 k-mesh, spin-polarised): 16 to 33 s each on 4 vCPUs (Intel Xeon), summing to 2.8 min.", "HSE06 single point (10 atoms, 16 k-points, spin-polarised): 14 s on 16 vCPUs (Intel Xeon).", "HSE06 DFPT permittivity and Born charges with their ground state (10 atoms, 16 k-points, further k-points of its own for the field's response, spin-polarised): 95 s on 16 vCPUs (Intel Xeon).", "PBEsol+U single point, 2 runs (10 atoms, spin-polarised): 6 s (4×4×4 k-mesh) and 8 s (6×6×6 k-mesh) on 4 vCPUs (AMD EPYC).", "PBEsol+U relaxation (10 atoms, 4×4×4 k-mesh, spin-polarised, 5 steps): 10 s on 4 vCPUs (AMD EPYC).", "PBEsol+U single point with band energies, 3 runs (10 atoms, 6×6×6 k-mesh, spin-polarised): from 10 s (bands at 15 k-points) to 13 s (bands at 32 k-points) on 4 vCPUs (AMD EPYC), summing to 34 s.", "PBEsol+U DFPT Γ-point phonons, permittivity and Born charges with their ground state (10 atoms, 4×4×4 k-mesh, further k-points of its own for the field's response, spin-polarised): 2.8 min on 4 vCPUs (Intel Xeon).", "Together these used 62 vCPU-minutes."]}}